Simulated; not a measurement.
{"formula": "ZrTiO4", "space_group": "P2/c", "property": "point defect", "of": {"defect": "interstitial Ti"}, "method": {"name": "r²SCAN supercell at one k-point, searched from several starting structures in PBEsol, relaxed in VASP, given its energies by single points in our DFT code, corrected for its size, and set against HSE06's band edges", "program": "VASP 6.6.1 for the supercells' structures, with our DFT code for their energies, our DFT code for the band edges and the permittivity, and pydefect 0.10.1 for the correction", "known_error": "This sort of defect wasn't checked systematically, but donors' levels deeper than 0.1 eV were 0.4 eV from measured ones on average, and anion vacancies' 0.6 eV; formation energies were 0.5 eV off for Schottky and Frenkel pairs, nearly all in halides, and a like calculation of neutral oxygen vacancies was 0.8 eV off. All those tests but the oxygen vacancies' had VASP's energies for the supercells, and not our DFT code's. The cells weren't relaxed again in our DFT code, which would usually change the energies only slightly. A capture's relaxation and emission peak are more sensitive to that."}, "notes": ["Charges from +4 to 0 were calculated, in a supercell of 96 atoms whose images lie 10.4 Å apart. There, at one mean-value k-point, away from Γ, VASP relaxed 15 defect structures with PBEsol, and then, with r²SCAN, the best at each charge that the defect held. A relaxation stops, often at its first step in the second functional, once it is predicted to gain under 4 meV more in the first or 8 meV in the second, and that gain is counted. One that runs out of steps may have up to 50 meV left. The size correction (after Kumagai and Oba) uses a static permittivity of 20 to 43 by axis.", "The remaining notes are on the crystal's structure and ground state.", "In a wide-gap oxide of Ti, V, Nb, Ta, Mo or W, the gap in r²SCAN is typically 0 to 15% below the measured edge of absorption, by our tests."], "values": {"host_band_gap_eV": 4.74, "stable_charges": [4, 3, 2, 1, 0], "further_charges_may_be_stable": true, "transition_levels": [{"charges": "+4/+3", "above_valence_band_eV": 3.26, "below_conduction_band_eV": 1.48}, {"charges": "+3/+2", "above_valence_band_eV": 3.48, "below_conduction_band_eV": 1.27}, {"charges": "+2/+1", "above_valence_band_eV": 3.71, "below_conduction_band_eV": 1.03}, {"charges": "+1/0", "above_valence_band_eV": 3.92, "below_conduction_band_eV": 0.82}], "formation_energy_with_fermi_level_at_valence_band_top_eV": {"+4": -11.17, "+3": -7.91, "+2": -4.43, "+1": -0.72, "0": 3.21}, "formation_energy_with_fermi_level_in_mid_gap_eV": -1.68, "growth_for_these_energies": {"favours_the_defect": "most", "chemical_potentials_from_elements_at_0_K_eV": {"Ti": -1.98}, "in_equilibrium_with": ["solid TiO₂ from the Materials Project", "solid Ti₅O₉"]}, "opposite_growth": {"chemical_potentials_from_elements_at_0_K_eV": {"Ti": -7.78}, "in_equilibrium_with": ["O₂ gas at 1000 K and 1 bar", "solid TiO₂ from the Materials Project"], "adds_to_formation_energy_eV": 5.8}, "unpaired_electrons": {"+4": 0, "+3": 1, "+2": null, "+1": 1, "0": 0}, "capture_of_a_carrier": {"charge_before": 3, "captures": "hole", "zero_phonon_line_eV": 3.26, "relaxation_energy_eV": 0.78, "mean_phonon_energy_meV": 74, "huang_rhys_factor": null, "classical_barrier_to_nonradiative_capture_eV": null, "emission_peak_if_radiative_eV": 2.49, "emission_width_at_300_K_eV": 0.6}}, "structure": {"cell": {"a": 4.901, "b": 5.186, "c": 5.047, "beta": 97.34}, "sites": [["Zr", "2e", 0, 0.237, 0.25], ["Ti", "2f", 0.5, 0.6948, 0.25], ["O", "4g", 0.239, 0.0776, 0.5915], ["O", "4g", 0.2558, 0.4355, 0.9941]], "relaxed_in": "r²SCAN", "starting_structure": "a calculated one from the Alexandria database"}, "ground_state": {"method": "r²SCAN", "program": "our DFT code", "energy_above_hull_meV_per_atom": 5, "magnetic_order": "none"}, "notes_on_the_results": {"notes": ["Aligned by the mean electrostatic potential, HSE06's valence-band top lies 0.70 eV below r²SCAN's, and its conduction-band bottom 0.58 eV above r²SCAN's, whose gap is 3.46 eV with the supercell's settings. Unless it is said below, a deep level stays put while those edges move, so its depth changes by that edge's shift.", "The formation energies and levels are from single points in our DFT code with r²SCAN, at the same k-point, on the structures that VASP relaxed: the perfect cell's and the defect's at charges of +4, +3, +2, +1 and 0. The elements' energies are our DFT code's too, as the chemical potentials are. The structures, the spins, the orbitals that decide which states count and the relaxation that follows a capture are VASP's. So are r²SCAN's own gap and band edges above, and the energy by which the perfect crystal traps a carrier, which therefore compares only roughly with the energies here.", "At a charge of +4, it has 6 O at 1.83 to 1.99 Å. At a charge of +3, with one unpaired electron and 52% of the atoms' spin on one Ti, it has 6 O at 1.88 to 2.05 Å. At a charge of +2, with two unpaired electrons and 85% of the atoms' spin on three Ti, it has 6 O at 1.90 to 2.11 Å. At a charge of +1, with one unpaired electron and 82% of the atoms' spin on three Ti, it has 7 O at 2.05 to 2.39 Å. At a charge of 0, it has 7 O at 2.08 to 2.36 Å.", "These energies put the crystal 5 meV per atom above its competing phases of other formulas, which is within the functional's error, so it is taken as level with them, which narrows the chemical potentials' range or fixes them. From its element at 0 K, whatever else that would form, it costs 1.98 eV less.", "At a charge of +3 the defect can capture a hole from the valence-band top, which frees 3.26 eV. The atoms then move, by 1.6 amu^½ Å in mass-weighted distance, and give 0.78 eV to phonons, so the emission peaks at 2.49 eV. Of that relaxation, 0.35 eV is the correction for the cell's size, mostly for the ions' polarisation beyond it. The motion and its forces are only those within the cell. By the forces that set off that motion, the phonons' mean energy is 74 meV. That makes the band 0.56 eV wide at half its height in the cold, and 0.60 eV at 300 K. The classical barrier to capture and the Huang–Rhys factor are too sensitive to the small forces that were left on the initial structure to be given. Any error in HSE06's gap passes into these energies. Stiff modes rule the phonons' mean energy, so a Huang–Rhys factor made from it would be a lower bound. This isn't the light of a transition within Ti's own d or f shells, which wasn't calculated. The hole is taken from its band's edge, though by this method it first traps itself in this crystal, by 0.42 eV, which would lower the zero-phonon line by as much. In our tests in GaN, this method's emission peaks were 0.15 to 0.9 eV too low.", "Where Ti has a partly filled d or f shell, its levels are less sure, since r²SCAN misplaces such a shell. The spin isn't settled, since with no unpaired electrons the charge of +2 lies only about 0.12 eV higher than with two. No run was made at a negative charge, since the search stops where PBEsol shows no level of the defect's own for more electrons, so such a state isn't ruled out.", "O₂ is taken as no richer than at 1000 K and 1 bar, and all else is at 0 K. With the Fermi level less than 2.79 eV above the valence-band top its energy is below zero, so it would form until it had pushed the Fermi level back.", "The charges +3, +2 and +1 are stable by 0.12 eV at most, which is within this method's error, so they may not all be stable. Each charge's spin was chosen at a k-point that splits degenerate levels, and in PBEsol unless another came close there, so a higher one may be the true one. Only its likeliest places were calculated, so a lower one may have been missed. Only the nearest neighbours are listed, so longer bonds may be left out. In such a compound of Ti, HSE06's gap may be too wide as well as too narrow, and the levels' depths err with it. The edges' error also passes into the formation energies of charged states, and of those with a shallow or localised carrier."]}, "run_times": {"this_property": ["Our DFT code, r²SCAN single point (12 atoms, 90 k-points): 8 s on 4 vCPUs (AMD EPYC).", "Our DFT code, HSE06 single point with band energies (12 atoms, 40 k-points, bands at 6 k-points): 50 s on 16 vCPUs (AMD EPYC).", "Our DFT code, r²SCAN single point with band energies (12 atoms, 160 k-points, bands at 4 k-points): 12 s on 4 vCPUs (AMD EPYC).", "Our DFT code, r²SCAN DFPT Γ-point phonons, permittivity and Born charges with their ground state (12 atoms, 90 k-points, further k-points of its own for the field's response): 20 s on 16 vCPUs (AMD EPYC).", "pydefect, finite-size charge corrections, 20 runs: 2 to 4 s each on 4 vCPUs (AMD EPYC), summing to 65 s.", "Our DFT code, r²SCAN single point, 6 runs (1 k-point): from 39 s (96 atoms) to 2.4 min (97 atoms, spin-polarised, charged cell) on 4 vCPUs (Intel Xeon), summing to 10 min.", "Its runs, timed or not, include those on the perfect crystal, and any on an element, but not those behind its hull of competing phases."]}}